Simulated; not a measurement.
{"formula": "C2S7Cl6", "space_group": "P-1", "property": "electric field gradients and quadrupole couplings", "method": {"name": "r²SCAN+rVV10", "program": "dft", "known_error": "In our tests on 74 crystals, 83 quadrupole couplings of various elements lay typically 10% from the measured ones, and within 25% four times in five, though small ones can be far off."}, "notes": ["The gradients are for atoms at rest. Vzz is the tensor's principal value of largest size. A coupling is the size of eQVzz/h, for the isotope's tabulated quadrupole moment Q (Stone, IAEA, INDC(NDS)-0833, 2021). A site's number counts its element's sites in the structure's order.", "The remaining notes are on the crystal's structure and ground state.", "In a crystal of molecules, the gap in r²SCAN+rVV10 was typically 35 to 45% narrower than by G₀W₀ in our tests."], "values": {"sites": {"C1": {"Vzz_1e21_V_per_m2": -1.7, "asymmetry": 0.11}, "C2": {"Vzz_1e21_V_per_m2": -1.68, "asymmetry": 0.08}, "S1": {"Vzz_1e21_V_per_m2": -28.3, "asymmetry": 0.56, "isotope": "33S", "quadrupole_coupling_size_MHz": 47.5, "highest_NQR_line_MHz": 25.0}, "S2": {"Vzz_1e21_V_per_m2": -26.8, "asymmetry": 0.58, "isotope": "33S", "quadrupole_coupling_size_MHz": 45.0, "highest_NQR_line_MHz": 23.7}, "S3": {"Vzz_1e21_V_per_m2": -27.3, "asymmetry": 0.54, "isotope": "33S", "quadrupole_coupling_size_MHz": 45.8, "highest_NQR_line_MHz": 24.0}, "S4": {"Vzz_1e21_V_per_m2": -27.2, "asymmetry": 0.54, "isotope": "33S", "quadrupole_coupling_size_MHz": 45.6, "highest_NQR_line_MHz": 23.9}, "S5": {"Vzz_1e21_V_per_m2": -26.5, "asymmetry": 0.59, "isotope": "33S", "quadrupole_coupling_size_MHz": 44.4, "highest_NQR_line_MHz": 23.5}, "S6": {"Vzz_1e21_V_per_m2": -26.7, "asymmetry": 0.58, "isotope": "33S", "quadrupole_coupling_size_MHz": 44.8, "highest_NQR_line_MHz": 23.6}, "S7": {"Vzz_1e21_V_per_m2": -28.3, "asymmetry": 0.57, "isotope": "33S", "quadrupole_coupling_size_MHz": 47.4, "highest_NQR_line_MHz": 25.0}, "Cl1": {"Vzz_1e21_V_per_m2": 39.2, "asymmetry": 0.05, "Vzz_axis": "towards a neighbouring C", "isotope": "35Cl", "quadrupole_coupling_size_MHz": 77.4, "highest_NQR_line_MHz": 38.7}, "Cl2": {"Vzz_1e21_V_per_m2": 39.4, "asymmetry": 0.04, "Vzz_axis": "towards a neighbouring C", "isotope": "35Cl", "quadrupole_coupling_size_MHz": 77.8, "highest_NQR_line_MHz": 38.9}, "Cl3": {"Vzz_1e21_V_per_m2": 39.3, "asymmetry": 0.05, "Vzz_axis": "towards a neighbouring C", "isotope": "35Cl", "quadrupole_coupling_size_MHz": 77.7, "highest_NQR_line_MHz": 38.8}, "Cl4": {"Vzz_1e21_V_per_m2": 39.9, "asymmetry": 0.04, "Vzz_axis": "towards a neighbouring C", "isotope": "35Cl", "quadrupole_coupling_size_MHz": 78.9, "highest_NQR_line_MHz": 39.5}, "Cl5": {"Vzz_1e21_V_per_m2": 39.8, "asymmetry": 0.03, "Vzz_axis": "towards a neighbouring C", "isotope": "35Cl", "quadrupole_coupling_size_MHz": 78.6, "highest_NQR_line_MHz": 39.3}, "Cl6": {"Vzz_1e21_V_per_m2": 39.3, "asymmetry": 0.01, "Vzz_axis": "towards a neighbouring C", "isotope": "35Cl", "quadrupole_coupling_size_MHz": 77.6, "highest_NQR_line_MHz": 38.8}}}, "structure": {"cell": {"a": 5.657, "b": 10.937, "c": 12.484, "alpha": 104.69, "beta": 92.77, "gamma": 96.21}, "sites": [["C", "2i", 0.011, 0.034, 0.3197], ["C", "2i", 0.4294, 0.4568, 0.6744], ["S", "2i", 0.0756, 0.0112, 0.8297], ["S", "2i", 0.09, 0.1356, 0.1193], ["S", "2i", 0.1505, 0.7327, 0.8703], ["S", "2i", 0.2128, 0.729, 0.1357], ["S", "2i", 0.2771, 0.5418, 0.114], ["S", "2i", 0.3751, 0.7929, 0.0128], ["S", "2i", 0.3872, 0.4547, 0.8189], ["Cl", "2i", 0.0895, 0.8195, 0.6108], ["Cl", "2i", 0.1362, 0.0942, 0.6358], ["Cl", "2i", 0.1342, 0.4575, 0.6196], ["Cl", "2i", 0.3241, 0.0472, 0.3487], ["Cl", "2i", 0.3878, 0.4048, 0.3355], ["Cl", "2i", 0.45, 0.6805, 0.4008]], "relaxed_in": "r²SCAN+rVV10", "starting_structure": "a measured one from the Crystallography Open Database"}, "ground_state": {"method": "r²SCAN+rVV10", "program": "dft", "energy_above_hull_meV_per_atom": 96, "magnetic_order": "none"}, "notes_on_the_results": {"notes": ["By Löwdin's projections, Cl2's p orbital along the axis of Vzz holds 1.22 electrons, and the two across it 1.93 each on average; Cl4's p orbital along the axis of Vzz holds 1.22 electrons, and the two across it 1.94 each on average; Cl5's p orbital along the axis of Vzz holds 1.22 electrons, and the two across it 1.94 each on average. These counts move charge from anions to cations, so they compare only between sites with like neighbours, and to about 0.03 electron. In our tests such counts followed large changes of a gradient, but not always those of about 10%."]}, "run_times": {"this_property": ["r²SCAN+rVV10 single point with electric field gradients (30 atoms, 60 k-points): 25 s on 16 vCPUs (AMD EPYC).", "r²SCAN+rVV10 single point (30 atoms, 60 k-points): 36 s on 16 vCPUs (AMD EPYC).", "Together these used 16 vCPU-minutes."]}}